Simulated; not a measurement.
{"formula": "Ag13Al2", "space_group": "P-1", "property": "Bader charges", "method": {"name": "r²SCAN, with Bader's analysis of the density", "program": "our DFT code", "known_error": "In our tests on over 100 crystals, our DFT code's and VASP's mean charges of an element differed by 0.01 e in the median, and by about 0.3 e at most, in perchlorates, where our DFT code's match a calculation with all the electrons."}, "notes": ["Sites are numbered by element in the order of the structure's list, and are given only where an element's atoms differ by 0.05 e or more.", "A Bader charge is not an oxidation state: in a salt it's usually smaller, and in an alloy it also counts how the atoms share the space.", "Our own script averages the atoms' charges, and gives any maximum of the density on a bond between two like atoms of a non-metal or metalloid to those atoms.", "Electrons between the atoms, as in an electride, count as an atom's unless the density has a maximum there."], "structure": {"cell": {"a": 5.005, "b": 7.063, "c": 7.658, "alpha": 109.17, "beta": 95.54, "gamma": 89.62}, "sites": [["Ag", "1a", 0, 0, 0], ["Ag", "2i", 0.1358, 0.2536, 0.7873], ["Ag", "2i", 0.1983, 0.398, 0.1969], ["Ag", "2i", 0.2623, 0.526, 0.5978], ["Ag", "2i", 0.3328, 0.6637, 0.0025], ["Ag", "2i", 0.3847, 0.805, 0.4078], ["Ag", "2i", 0.4701, 0.929, 0.7986], ["Al", "2i", 0.0702, 0.1368, 0.3958]], "relaxed_in": "r²SCAN", "starting_structure": "a calculated one from the Alexandria database"}, "values": {"mean_charges_e": {"Ag": -0.15, "Al": 0.99}, "charges_of_unlike_sites_e": {"Ag1": -0.18, "Ag2": -0.22, "Ag3": -0.08, "Ag4": -0.17, "Ag5": 0.0, "Ag6": -0.26, "Ag7": -0.17}, "mean_basin_volumes_Å3": {"Ag": 17.7, "Al": 12.0}}, "ground_state": {"method": "r²SCAN", "program": "our DFT code", "energy_above_hull_meV_per_atom": 21, "magnetic_order": "none"}, "run_times": {"this_property": ["Our DFT code, r²SCAN single point with Bader charges (15 atoms, 360 k-points): 37 s on 16 vCPUs (AMD EPYC)."]}}